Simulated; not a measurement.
{"formula": "Na3PtH4", "space_group": "Cmcm", "property": "band gap", "method": {"name": "HSE06, without phonons or spin–orbit coupling, but for the values that name the coupling", "program": "dft", "known_error": "In our tests HSE06 closed several narrow gaps, of up to 0.3 eV, and an optical one of 0.75 eV. A zero can also be false where the real crystal has a lower symmetry."}, "structure": {"cell": {"a": 4.85, "b": 9.711, "c": 9.616}, "sites": [["Na", "4c", 0, 0.0229, 0.25], ["Na", "8f", 0, 0.3247, 0.0813], ["Pt", "4c", 0, 0.6985, 0.25], ["H", "8f", 0, 0.183, 0.6264], ["H", "8f", 0, 0.4255, 0.6332]], "relaxed_in": "r²SCAN", "starting_structure": "a guess, made by putting other elements into another crystal's structure, and relaxing or resizing it with learned potentials"}, "values": {"band_gap_eV": 0.0, "band_gap_with_spin_orbit_eV": 0.0}, "ground_state": {"method": "r²SCAN", "program": "dft", "energy_above_hull_meV_per_atom": 5, "band_gap_eV": 0.0, "band_gap_with_spin_orbit_eV": 0.0, "magnetic_order": "none"}, "notes_on_the_results": {"notes": ["When HSE06 is made self-consistent with spin–orbit coupling, there is still no gap."]}, "run_times": {"this_property": ["HSE06 single point with band energies (16 atoms, 81 k-points, bands at 7 k-points): 35 s on 16 vCPUs (Intel Xeon).", "HSE06 single point (16 atoms, 81 k-points): 15 s on 16 vCPUs (AMD EPYC).", "r²SCAN+SOC single point with band energies (16 atoms, 144 k-points, with a search for the band edges over many further k-points): 14 s on 16 vCPUs (AMD EPYC).", "HSE06+SOC single point with band energies (16 atoms, 81 k-points, bands at 4 k-points): 2.0 min on 32 vCPUs (Intel Xeon).", "Together these used 81 vCPU-minutes."]}}